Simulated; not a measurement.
{"formula": "CaScGa", "space_group": "Pnma", "property": "band gap", "method": {"name": "HSE06, without phonons or spin–orbit coupling, but for the values that name the coupling", "program": "dft", "known_error": "In our tests on 27 semiconductors to which it gave under 1 eV, HSE06 missed the measured gap by 0.2 eV on average."}, "notes": ["HSE06's band edges were sought on its k-mesh, at points where the ground state's bands lie at or near their edges, and where its own levels pointed to a narrower gap. So a place that symmetry doesn't fix is usually taken from those bands, and is only rough.", "Coordinates of k are in the reciprocal axes of the conventional cell."], "structure": {"cell": {"a": 7.675, "b": 4.739, "c": 8.21}, "sites": [["Ca", "4c", 0.0169, 0.25, 0.1831], ["Sc", "4c", 0.1511, 0.25, 0.5801], ["Ga", "4c", 0.2866, 0.25, 0.9026]], "relaxed_in": "r²SCAN", "starting_structure": "a calculated one from the Alexandria database"}, "values": {"band_gap_eV": 0.43, "gap_type": "indirect", "valence_top_at": "near k = (0, 0.17, 0.4)", "conduction_bottom_at": "near k = (0.14, 0, 0)", "least_direct_gap_eV": 0.52, "least_direct_gap_at": "near k = (0.14, 0, 0)", "band_gap_with_spin_orbit_eV": 0.43}, "ground_state": {"method": "r²SCAN", "program": "dft", "energy_above_hull_meV_per_atom": 32, "band_gap_eV": 0.29, "magnetic_order": "none"}, "notes_on_the_results": {"notes": ["Spin–orbit coupling doesn't change the gap in r²SCAN on this structure, and so is taken not to change HSE06's."]}, "run_times": {"this_property": ["HSE06 single point with band energies, 3 runs (12 atoms, 54 k-points): from 27 s (bands at 8 k-points) to 32 s (bands at 13 k-points) on 16 vCPUs (AMD EPYC), summing to 88 s.", "r²SCAN+SOC single point with band energies (12 atoms, 54 k-points, with a search for the band edges over many further k-points): 15 s on 16 vCPUs (AMD EPYC).", "Together these used 27 vCPU-minutes.", "Of these, the runs added for a study of the band edges with spin–orbit coupling (methods run: r²SCAN+SOC) used 4.0 vCPU-minutes.", "A calculation may also rest on runs that weren't added for it."]}}